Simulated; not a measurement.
{"formula": "Ti3W2O12", "space_group": "Pbcn", "property": "effective masses", "method": {"name": "r²SCAN without spin–orbit coupling or phonons, as the bare bands' conductivity masses, averaged over each edge's carriers at 300 K", "program": "The DFT code and BoltzTraP2 26.3.1", "known_error": "We have no test on bands as narrow as its holes', whose masses depend strongly on the functional, and whose real carriers often hop as small polarons, while in our tests the electrons' masses of 12 semiconductors were 8% off HSE06's."}, "notes": ["A carrier's mass is the harmonic mean over directions.", "The distance to the next band is the least at one k-point, among the states within 0.1 eV of the edge.", "Coordinates of k are in the reciprocal axes of the conventional cell.", "The remaining notes are on the crystal's structure and ground state.", "The gap in r²SCAN is typically 20 to 30% too narrow, by our tests."], "values": {"electron_mass_mₑ": 1.2, "electron_masses_by_direction_mₑ": {"along c": 0.77, "along b": 0.86, "along a": 15}, "electron_density_of_states_mass_mₑ": 2.4, "effective_density_of_conduction_states_at_300_K_per_cm3": 9.1e+19, "conduction_bottom_at": "zone-boundary point k = (0, 0.5, 0)", "distance_to_the_next_conduction_band_eV": 0.0, "hole_mass_mₑ": 4.1, "hole_masses_by_direction_mₑ": {"along c": 3.3, "along b": 3.3, "along a": 8.2}, "hole_density_of_states_mass_mₑ": 5.1, "effective_density_of_valence_states_at_300_K_per_cm3": 2.9e+20, "valence_top_at": "Γ", "distance_to_the_next_valence_band_eV": 0.0}, "structure": {"cell": {"a": 12.956, "b": 9.249, "c": 9.326}, "sites": [["Ti", "4c", 0, 0.025, 0.25], ["Ti", "8d", 0.1411, 0.3925, 0.6149], ["W", "8d", 0.1208, 0.2481, 0.9677], ["O", "8d", 0.0219, 0.3146, 0.5668], ["O", "8d", 0.0676, 0.1384, 0.1223], ["O", "8d", 0.0915, 0.0895, 0.8415], ["O", "8d", 0.1374, 0.4132, 0.0842], ["O", "8d", 0.1627, 0.3559, 0.8034], ["O", "8d", 0.2459, 0.3146, 0.5051]], "relaxed_in": "r²SCAN", "starting_structure": "a calculated one from the Materials Project"}, "ground_state": {"method": "r²SCAN", "program": "dft", "energy_above_hull_meV_per_atom": 106, "magnetic_order": "none"}, "notes_on_the_results": {"notes": ["Two bands meet at the conduction bottom, to within 5 meV.", "The remaining notes are on the crystal's structure and ground state.", "The crystal's relaxation began in space group P2_1/c with 68 atoms in the primitive cell, and ended within 0.03 Å of the higher symmetry of space group Pbcn."]}, "run_times": {"this_property": ["r²SCAN single point with band energies, 5 runs (68 atoms, 8 k-points): from 21 s (bands at 22 k-points) to 4.0 min (bands at 257 k-points) on 16 vCPUs, summing to 13 min.", "BoltzTraP2, band interpolation and Boltzmann transport (68 atoms, 26 bands, 405 irreducible k-points): 4 s on 4 vCPUs (AMD EPYC).", "Together these used 3.4 vCPU-hours."]}}